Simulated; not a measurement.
{"formula": "Cs2AuF6", "space_group": "I4/mmm", "property": "band gap", "method": {"name": "HSE06, without phonons or spin–orbit coupling, but for the values that name the coupling", "program": "dft", "known_error": "We have no test on such magnets, and in our tests on 44 magnetic insulators of 3d metals HSE06 missed the measured gap by 0.7 eV on average."}, "notes": ["Whether the gap is direct is judged in the zone of the magnetic cell, which is twice as large as the crystal's primitive cell and folds its bands.", "That is with the moments along c, and is only an estimate, since a magnet's band edges may be other states in the two methods.", "The remaining notes are on the crystal's structure and ground state.", "r²SCAN can choose the wrong magnetic order, or give one to a crystal that really has none."], "caution": "The crystal's structure or ground state is in some doubt; see the notes after the results.", "structure": {"cell": {"a": 6.567, "c": 8.683}, "sites": [["Cs", "4d", 0, 0.5, 0.25], ["Au", "2a", 0, 0, 0], ["F", "4e", 0, 0, 0.2209], ["F", "8h", 0.2214, 0.2214, 0]], "relaxed_in": "r²SCAN", "starting_structure": "a calculated one from the Alexandria database"}, "values": {"band_gap_eV": 2.15, "gap_type": "indirect, but nearly direct", "least_direct_gap_eV": 2.16, "band_gap_with_spin_orbit_eV": 2.13, "sizes_of_the_largest_moments_within_atomic_spheres_μB": {"Au": 0.41, "F": 0.14}}, "ground_state": {"method": "r²SCAN", "program": "dft", "energy_above_hull_meV_per_atom": 15, "band_gap_eV": 0.76, "band_gap_with_spin_orbit_eV": 0.74, "magnetic_order": "antiferromagnetic"}, "notes_on_the_results": {"notes": ["The gap with spin–orbit coupling is HSE06's, less the 0.02 eV that the coupling takes from the gap in r²SCAN on this structure.", "The remaining notes are on the crystal's structure and ground state.", "The crystal's relaxation began in space group Fm-3m with 9 atoms in the primitive cell, and didn't keep that symmetry.", "The crystal lies 15 meV per atom above another structure of this formula, one from Alexandria in space group C2/m."]}, "run_times": {"this_property": ["HSE06 single point with band energies (18 atoms, 32 k-points, bands at 1 k-point, spin-polarised): 67 s on 16 vCPUs (Intel Xeon)."]}}